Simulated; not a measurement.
{"formula": "Ba3Zn2As2P2", "space_group": "C2/m", "property": "electric field gradients and quadrupole couplings", "method": {"name": "r²SCAN+rVV10", "program": "dft", "known_error": "These runs use's own PAW data, which differ from the ground state's."}, "notes": ["The gradients are for atoms at rest. Vzz is the tensor's principal value of largest size. A coupling is the size of eQVzz/h, for the isotope's tabulated quadrupole moment Q (Stone, IAEA, INDC(NDS)-0833, 2021). A site's number counts its element's sites in the structure's order."], "caution": "Some of these results are doubtful; see the notes after them.", "structure": {"cell": {"a": 16.583, "b": 4.376, "c": 7.183, "beta": 113.22}, "sites": [["Ba", "2a", 0, 0, 0], ["Ba", "4i", 0.1473, 0, 0.5812], ["Zn", "4i", 0.3264, 0, 0.0355], ["As", "4i", 0.4881, 0, 0.3199], ["P", "4i", 0.2063, 0, 0.1562]], "relaxed_in": "r²SCAN+rVV10", "starting_structure": "a calculated one, made by putting other elements into a structure from the Materials Project or the Crystallography Open Database and relaxing it with the learned potential PET-OMat"}, "values": {"sites": {"Ba1": {"Vzz_1e21_V_per_m2": -9.98, "asymmetry": 0.69, "isotope": "137Ba", "quadrupole_coupling_size_MHz": 56.9, "highest_NQR_line_MHz": 30.6}, "Ba2": {"Vzz_1e21_V_per_m2": 3.54, "asymmetry": 0.51, "isotope": "137Ba", "quadrupole_coupling_size_MHz": 20.2, "highest_NQR_line_MHz": 10.5}, "Zn": {"Vzz_1e21_V_per_m2": 2.88, "asymmetry": 0.3, "isotope": "67Zn", "quadrupole_coupling_size_MHz": 8.5, "highest_NQR_line_MHz": 2.51}, "As": {"Vzz_1e21_V_per_m2": 27.1, "asymmetry": 0.58, "Vzz_axis": "towards a neighbouring As", "isotope": "75As", "quadrupole_coupling_size_MHz": 203, "highest_NQR_line_MHz": 107}, "P": {"Vzz_1e21_V_per_m2": 2.94, "asymmetry": 0.31}}}, "ground_state": {"method": "r²SCAN+rVV10", "program": "dft", "energy_above_hull_meV_per_atom": 27, "magnetic_order": "none"}, "notes_on_the_results": {"notes": ["By Löwdin's projections in the DFT code, As's p orbital along the axis of Vzz holds 0.98 electrons, and the two across it 1.42 each on average. These counts move charge from anions to cations, so they compare only between sites with like neighbours, and to about 0.03 electron. In our tests such counts followed large changes of a gradient, but not always those of about 10%.", "At Ba1, Ba2, Zn and P, a coarser mesh of k-points may change the gradient by up to a quarter, or by 0.04 × 10²¹ V/m² where it is small.", "The remaining notes are on the crystal's structure and ground state.", "The ground state's bands, in r²SCAN+rVV10, touch or overlap only slightly, and that functional can close a real gap."]}, "run_times": {"this_property": ["r²SCAN+rVV10 single point with electric field gradients (9 atoms, 1,728 k-points): 32 s on 16 vCPUs (Intel Xeon).", "r²SCAN+rVV10 single point with electric field gradients on a coarser k-mesh as a check (9 atoms, 972 k-points): 53 s on 4 vCPUs (Intel Xeon).", "r²SCAN+rVV10 single point (9 atoms, 160 k-points): 31 s on 4 vCPUs (AMD EPYC).", "Together these used 14 vCPU-minutes."]}}